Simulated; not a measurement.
{"formula": "Ge", "crystal": "Ge", "space_group": "Fd-3m", "property": "how much a point defect lowers the lattice thermal conductivity", "of": {"defect": "W on Ge's site", "site": "8a (0.125, 0.125, 0.125)", "charge": -1, "unpaired_electrons": 1, "masses_amu": {"W": 183.8, "Ge": 72.6}, "1e20_per_cm3_as_percent_of_the_atoms": 0.23}, "method": {"programs": "VASP 6.6.1, with our own scripts for the relaxations and force constants", "steps": ["The defect's spin and starting structure were taken from a separate search of ours in VASP, among several structures. By that search's energies in r²SCAN, set against HSE06's band edges, this is its stable charge for Fermi levels from 0.66 to 0.76 eV above the valence-band top, in a gap of 0.76 eV.", "The aim was to relax it in r²SCAN in supercells of 64 and 216 sites, and in HSE06 and PBEsol in 64, in a uniform background charge, and to take its force constants from moving the nearby atoms by ±0.02 Å, for its scattering of phonons. The runs have a cutoff of 420 eV and one k-point, away from Γ, but for r²SCAN's relaxation in the small supercell, which has 4 symmetric ones."], "sites_in_the_supercells": {"small": 64, "large": 216}}, "no_result": "No steady minimum was found in r²SCAN, in the small supercell. The last of the 3 structures whose force constants were calculated had another state of the electrons when it was calculated again from fresh orbitals.", "structure": {"host": {"cell_in_Å": {"r²SCAN": {"a": 5.68}, "HSE06": {"a": 5.675}, "PBEsol": {"a": 5.701}}, "sites_in_r²SCAN": [["Ge", "8a", 0.125, 0.125, 0.125]], "origin_choice": 2, "starting_structure": "a measured one from the Crystallography Open Database"}}, "notes": ["VASP prints its BRMIX warning once in a charged cell's first, rough run, since that starts from neutral atoms' density. That one is harmless."], "run_times": ["r²SCAN relaxation in VASP, 3 runs (64 atoms): 205 to 1,048 s each on 32 vCPUs (AMD EPYC, Intel Xeon).", "r²SCAN relaxation in VASP, 2 runs (64 atoms): 206 to 207 s each on 16 vCPUs (Intel Xeon).", "r²SCAN force constants in VASP, 2 runs (64 atoms): 7,071 to 8,395 s each on 16 vCPUs (AMD EPYC, Intel Xeon)."]}